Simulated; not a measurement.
{"what": "the O 1s XPS line, atom by atom", "series": ["the O 1s line in this stack, by the atom's bonds and depth, with typical atoms of the commonest and the most unlike bondings", "the core lines of orthorhombic Hf₀.₅Zr₀.₅O₂(100) on amorphous Al₂O₃ and of stacks of the same bonding, by the share of Zr among Hf and Zr", "the O 1s line of O in each bonding at an interface, from that of the orthorhombic HfO₂ there, by the stack", "the O 1s line of O in each bonding at an interface, from that of the amorphous Al₂O₃ there, by the stack"], "stack": "orthorhombic HfO₂(100) on amorphous Al₂O₃", "model": "The clean cell has 285 atoms and is 11.3 × 11.3 Å in the plane. It repeats 13 Å of orthorhombic HfO₂ and 11 Å of amorphous Al₂O₃, with no vacuum. The periodic stack has 13 Å of orthorhombic HfO₂(100), at its own lattice, and 11 Å of amorphous Al₂O₃, with two abrupt interfaces and no hydrogen. The crystal's longest axis is normal to the interfaces, so it is polarised along them, and not across them. The glass was melted and quenched between the crystal's faces, with springs to keep the crystal whole, on the learned potential NEP89, and then annealed on the learned potential PET-MAD, while a restraint kept the layers from polarising along the normal. This one was chosen from 8 that r²SCAN relaxed, by their energies, gaps, built-in fields and odd coordinations. r²SCAN aged it by keeping whichever of 280 local disturbances lowered it, and relaxed its atoms and its period. It is one model of many possible local structures.", "method": "XPS binding energies by ΔSCF in VASP 6.6.1, with plane waves to 420 eV and PAW potentials, in the screened hybrid HSE06, the meta-GGA r²SCAN and the GGA PBEsol, each self-consistent. A binding energy is the total energy with one core electron taken from one atom, less the ground state's, with the atoms held. The valence electrons relax about the hole. The hole is spherical and has no spin, and the other core electrons are frozen, so there are no multiplets, spin–orbit splittings, satellites or widths. The structures were relaxed beforehand in our DFT code's HSE06. The runs have the one k-point (¼, ¼, ¼). The electron leaves the cell, and the hole's periodic images are removed by this study's own solution of Komsa and Pasquarello's model, with the layers' calculated optical permittivities. That leaves a lone hole at its nearest interface, with the thick layer on each side going on for ever, and with any layer of under 8.5 Å between them as it is. No layer has free carriers. The PAW files are Al_GW, Hf_sv_GW and O. VASP's warning from BRMIX comes once, as a charged cell's run starts from neutral atoms' densities, and is harmless there. Where mixing didn't settle, a run went on by direct minimisation, and any error from FEXCP is that first try's.", "known_errors": "Against measurements, this study's HSE06 values (r²SCAN's at metals) were off on average by 0.32 eV (28.4%) in 55 shifts of atoms at interfaces or defects (with the right sign in 50 of the 51 of 0.3 eV or more), 0.33 eV (12.1%) in 16 shifts between layers (with the right sign in 16 of the 16 of 0.3 eV or more) and 0.42 eV (42% of a typical shift of 1 eV) in 38 lines counted from another element's or from a metal's Fermi level. Our marks are 25% with nine right signs in ten for each of the first two groups, and 0.5 eV for the third. By those, the first misses. Without GeO₂'s values, whose miss led us to change Ge's PAW file, the first group was 0.29 eV (26.6%) off, and the first misses. 49 more measured values have no calculated one. A measured peak's assignment to a bonding is itself often inferred, and some were measured on another shell, as Ga's and Ge's 3d. Of the shifts in the first two groups, O's 12 were 0.50 eV (32.1%) off. As a test of the frozen core, HSE06's shifts between gas molecules were set against all-electron ΔSCF in PySCF: O 1s was, on average over 15 shifts, 0.02 eV (1%) off. In r²SCAN, a cell of twice the area moved six shifts in three clean stacks by up to 0.04 eV (4% of a shift of 1 eV), and a 4 × 4 mesh of k-points by up to 0.01. A shift between two layers includes this model's interface dipole. Its error can only be judged from the band offsets, which have the functional's own error too. In our DFT code's HSE06 its barrier for electrons from orthorhombic HfO₂ into amorphous Al₂O₃, as a mean over its interfaces, is 0.45 eV (164%) under the difference of their measured barriers on Si, and has the opposite sign, so which side's band edge is the higher is probably wrong here.", "conventions": "A shift is positive where the binding energy is higher, and counts from a layer's mean line in the clean stack: O 1s from that of the orthorhombic HfO₂ and O 1s from that of the amorphous Al₂O₃. A mean line is that of the layer's regular inner atoms, with their mean initial state and the mean screening of up to three of them. A shift's initial-state part is that of the core's Kohn–Sham level in the ground state, and its final-state part is the rest, which comes from how the hole is screened. Where both layers have an element, each atom's shift counts from the layer in which it lies. No shift between the two layers is given, since this model's interface dipole is probably far from a real stack's. Each binding energy is calculated as a difference from the same line in a gas, and put on an absolute scale by the measured O 1s at 539.9 eV in H₂O (as given in Huang, J. Chem. Theory Comput., 20, 7990, 2024). A shift uses no measured value. The valence edge of orthorhombic HfO₂ is its bulk's, at the layer's middle in the clean stack, in each functional's own bands, and a crystal's includes spin–orbit coupling. Its distance from this cell's last filled level is our DFT code's, with r²SCAN's for PBEsol. A measurement from the Fermi level is higher by that level's height over the edge. An IAO charge is an atom's charge in our DFT code's intrinsic atomic orbitals, in HSE06, without the hole. Atoms keep their numbers in the clean stack. A depth counts from the plane that divides two layers, which an interface's own atoms can lie on either side of. Interface 1 is orthorhombic HfO₂(100) under amorphous Al₂O₃. Interface 2 is orthorhombic HfO₂(100) over amorphous Al₂O₃.", "mean_lines": [{"line": "O 1s", "layer": "orthorhombic HfO₂", "inner_atoms": 50, "of_which_a_hole_counts_in_the_mean": 3, "shift_eV": "the zero", "O 1s binding energy from the valence edge of orthorhombic HfO₂, eV": {"HSE06": 527.32, "r²SCAN": 528.09, "PBEsol": 528.5}, "standard_deviation_of_their_initial_state_shifts_in_PBEsol_eV": 0.19, "slope_of_the_layer's_initial_state_shifts_along_z_in_PBEsol_eV_per_nm": 0.12, "part of the line that is screening by the other layers, in the continuum model, eV": 0.04}, {"line": "O 1s", "layer": "amorphous Al₂O₃", "inner_atoms": 35, "of_which_a_hole_counts_in_the_mean": 3, "shift_eV": "the zero", "standard_deviation_of_their_initial_state_shifts_in_PBEsol_eV": 0.4, "slope_of_the_layer's_initial_state_shifts_along_z_in_PBEsol_eV_per_nm": -0.14, "part of the line that is screening by the other layers, in the continuum model, eV": -0.08}], "atoms_with_a_hole": [{"atom": "O122", "place": "1.9 Å into the orthorhombic HfO₂ from interface 1", "bonds_angstrom": {"Hf50": 1.974, "Hf45": 2.173, "Hf36": 2.216}, "bond_angles_degrees": [105, 119, 135], "iao_charge": -0.77, "O 1s shift, eV": {"HSE06": -0.11, "r²SCAN": -0.1, "PBEsol": -0.11}, "parts_of_PBEsol's_shift_eV": {"initial_state": -0.13, "final_state": 0.02}}, {"atom": "O261", "place": "at interface 1", "bonds_angstrom": {"Al172": 1.835, "Al200": 1.978, "Hf45": 2.116, "Hf47": 2.245}, "iao_charge": -0.82, "O 1s shift, eV": {"HSE06": 0.89, "r²SCAN": 0.91, "PBEsol": 0.86}, "parts_of_PBEsol's_shift_eV": {"initial_state": 0.36, "final_state": 0.5}}, {"atom": "O140", "place": "0.8 Å into the amorphous Al₂O₃ from interface 1", "bonds_angstrom": {"Al154": 1.827, "Al196": 1.891, "Al167": 1.922, "Hf50": 2.383}, "iao_charge": -0.88, "O 1s shift, eV": {"HSE06": 0.1, "r²SCAN": 0.07, "PBEsol": 0.08}, "parts_of_PBEsol's_shift_eV": {"initial_state": 0.42, "final_state": -0.34}}, {"atom": "O262", "place": "2.4 Å into the amorphous Al₂O₃ from interface 1", "bonds_angstrom": {"Al154": 1.673, "Al158": 1.681}, "bond_angles_degrees": [159], "iao_charge": -0.95, "O 1s shift, eV": {"HSE06": -1.19, "r²SCAN": -1.16, "PBEsol": -1.16}, "parts_of_PBEsol's_shift_eV": {"initial_state": -1.06, "final_state": -0.1}}, {"atom": "O218", "place": "3.8 Å into the amorphous Al₂O₃ from interface 1", "bonds_angstrom": {"Al184": 1.772, "Al155": 1.775, "Al187": 1.783}, "bond_angles_degrees": [104, 121, 124], "iao_charge": -0.9, "O 1s shift, eV": {"HSE06": 0.57, "r²SCAN": 0.56, "PBEsol": 0.53}, "parts_of_PBEsol's_shift_eV": {"initial_state": 0.38, "final_state": 0.15}}, {"atom": "O244", "place": "4.9 Å into the amorphous Al₂O₃ from interface 2", "bonds_angstrom": {"Al185": 1.764, "Al201": 1.782, "Al204": 1.873}, "bond_angles_degrees": [94, 124, 136], "iao_charge": -0.9, "O 1s shift, eV": {"HSE06": -0.49, "r²SCAN": -0.49, "PBEsol": -0.46}, "parts_of_PBEsol's_shift_eV": {"initial_state": -0.49, "final_state": 0.03}}, {"atom": "O257", "place": "4.6 Å into the amorphous Al₂O₃ from interface 2", "bonds_angstrom": {"Al190": 1.791, "Al160": 1.8, "Al204": 1.962}, "bond_angles_degrees": [95, 123, 134], "iao_charge": -0.89, "O 1s shift, eV": {"HSE06": -0.15, "r²SCAN": -0.14, "PBEsol": -0.15}, "parts_of_PBEsol's_shift_eV": {"initial_state": 0.03, "final_state": -0.18}}, {"atom": "O276", "place": "1.5 Å into the amorphous Al₂O₃ from interface 2", "bonds_angstrom": {"Al164": 1.782, "Al166": 1.95, "Al168": 2.026, "Al156": 2.027}, "iao_charge": -0.88, "O 1s shift, eV": {"HSE06": -0.31, "r²SCAN": -0.31, "PBEsol": -0.29}, "parts_of_PBEsol's_shift_eV": {"initial_state": -0.01, "final_state": -0.28}}, {"atom": "O213", "place": "0.6 Å into the amorphous Al₂O₃ from interface 2", "bonds_angstrom": {"Al164": 1.732, "Al186": 1.828, "Hf5": 2.147}, "bond_angles_degrees": [97, 110, 114], "iao_charge": -0.87, "O 1s shift, eV": {"HSE06": -0.67, "r²SCAN": -0.7, "PBEsol": -0.67}, "parts_of_PBEsol's_shift_eV": {"initial_state": -0.27, "final_state": -0.4}}, {"atom": "O240", "place": "at interface 2", "bonds_angstrom": {"Al193": 1.752, "Hf3": 2.105, "Hf10": 2.131}, "bond_angles_degrees": [105, 125, 130], "iao_charge": -0.82, "O 1s shift, eV": {"HSE06": -0.83, "r²SCAN": -0.86, "PBEsol": -0.8}, "parts_of_PBEsol's_shift_eV": {"initial_state": -0.15, "final_state": -0.65}}, {"atom": "O132", "place": "0.1 Å into the orthorhombic HfO₂ from interface 2", "bonds_angstrom": {"Al199": 1.923, "Al166": 1.956, "Hf7": 2.027, "Hf2": 2.748}, "iao_charge": -0.83, "O 1s shift, eV": {"HSE06": 0.09, "r²SCAN": 0.13, "PBEsol": 0.1}, "parts_of_PBEsol's_shift_eV": {"initial_state": -0.22, "final_state": 0.32}}, {"atom": "O135", "place": "0.4 Å into the orthorhombic HfO₂ from interface 2", "bonds_angstrom": {"Al186": 1.873, "Al166": 1.92, "Hf5": 2.167, "Hf6": 2.215}, "iao_charge": -0.82, "O 1s shift, eV": {"HSE06": 0.61, "r²SCAN": 0.62, "PBEsol": 0.58}, "parts_of_PBEsol's_shift_eV": {"initial_state": 0.1, "final_state": 0.48}}, {"atom": "O62", "place": "5.4 Å into the orthorhombic HfO₂ from interface 2", "bonds_angstrom": {"Hf27": 2.101, "Hf21": 2.124, "Hf12": 2.235, "Hf16": 2.267}, "iao_charge": -0.78, "O 1s shift, eV": {"HSE06": 0.24, "r²SCAN": 0.23, "PBEsol": 0.23}, "parts_of_PBEsol's_shift_eV": {"initial_state": 0.2, "final_state": 0.03}}, {"atom": "O53", "place": "5.8 Å into the orthorhombic HfO₂ from interface 2", "bonds_angstrom": {"Hf27": 2.041, "Hf22": 2.112, "Hf18": 2.155}, "bond_angles_degrees": [106, 126, 128], "iao_charge": -0.78, "O 1s shift, eV": {"HSE06": -0.15, "r²SCAN": -0.14, "PBEsol": -0.15}, "parts_of_PBEsol's_shift_eV": {"initial_state": -0.12, "final_state": -0.03}}, {"atom": "O59", "place": "5.8 Å into the orthorhombic HfO₂ from interface 2", "bonds_angstrom": {"Hf29": 2.027, "Hf24": 2.107, "Hf20": 2.162}, "bond_angles_degrees": [106, 125, 129], "iao_charge": -0.78, "O 1s shift, eV": {"HSE06": -0.2, "r²SCAN": -0.19, "PBEsol": -0.19}, "parts_of_PBEsol's_shift_eV": {"initial_state": -0.18, "final_state": -0.01}}], "agreement_of_the_functionals_on_those_shifts": {"margin": 0.1, "all methods": {"on_each_atom's_sign": {"agree": 12, "disagree": 0, "too_close_to_tell": 3}, "on_each_pair's_order": {"agree": 95, "disagree": 0, "too_close_to_tell": 10}}, "r²SCAN against HSE06": {"on_each_atom's_sign": {"agree": 12, "disagree": 0, "too_close_to_tell": 3}, "on_each_pair's_order": {"agree": 96, "disagree": 0, "too_close_to_tell": 9}, "mean_difference": 0.002, "mean_absolute_difference_as_percent_of_the_mean_size": 3.8, "mean_absolute_difference_in_changes_between_atoms_as_percent_of_their_mean_size": 3.7}, "PBEsol against HSE06": {"on_each_atom's_sign": {"agree": 13, "disagree": 0, "too_close_to_tell": 2}, "on_each_pair's_order": {"agree": 96, "disagree": 0, "too_close_to_tell": 9}, "mean_difference": 0.0, "mean_absolute_difference_as_percent_of_the_mean_size": 3.9, "mean_absolute_difference_in_changes_between_atoms_as_percent_of_their_mean_size": 4.1}}, "PBEsol's initial-state shifts of all the O atoms, with no hole": [{"layer": "orthorhombic HfO₂", "bonded_to": "two Al and two Hf", "atoms": 4, "mean_eV": -0.04, "range_eV": [-0.16, 0.1]}, {"layer": "orthorhombic HfO₂", "bonded_to": "two Hf and one Al", "atoms": 20, "mean_eV": -0.28, "range_eV": [-0.68, 0.17]}, {"layer": "orthorhombic HfO₂", "bonded_to": "three Hf", "atoms": 39, "mean_eV": -0.16, "range_eV": [-0.43, 0.11]}, {"layer": "orthorhombic HfO₂", "bonded_to": "four Hf", "atoms": 41, "mean_eV": 0.19, "range_eV": [-0.1, 0.46]}, {"layer": "amorphous Al₂O₃", "bonded_to": "two Al", "atoms": 2, "mean_eV": -0.98, "range_eV": [-1.06, -0.9]}, {"layer": "amorphous Al₂O₃", "bonded_to": "three Al", "atoms": 57, "mean_eV": 0.07, "range_eV": [-0.73, 1.01]}, {"layer": "amorphous Al₂O₃", "bonded_to": "four Al", "atoms": 4, "mean_eV": 0.28, "range_eV": [-0.01, 0.54]}, {"layer": "amorphous Al₂O₃", "bonded_to": "three Al and one Hf", "atoms": 1, "mean_eV": 0.42}, {"layer": "amorphous Al₂O₃", "bonded_to": "two Al and one Hf", "atoms": 8, "mean_eV": -0.09, "range_eV": [-0.54, 0.26]}, {"layer": "amorphous Al₂O₃", "bonded_to": "two Al and two Hf", "atoms": 5, "mean_eV": 0.25, "range_eV": [0.04, 0.67]}], "median minutes for one hole on 32 CPUs, with each functional starting from the last one's orbitals": {"PBEsol": 6.5, "r²SCAN": 5.2, "HSE06": 43.5}, "run_times": ["single points of the ground state in VASP, in PBEsol, then r²SCAN, then HSE06 (285 atoms): 4,843 s on 32 vCPUs (AMD EPYC).", "single points with a core hole in VASP, in PBEsol, then r²SCAN, then HSE06, 15 runs (285 atoms): 2,813 to 4,843 s each on 32 vCPUs (AMD EPYC, Intel Xeon)."]}